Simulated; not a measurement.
{"formula": "ScRuSb", "space_group": "P-62m", "property": "Mössbauer parameters", "of": {"nucleus": "121Sb"}, "method": {"name": "r²SCAN", "program": "dft", "known_error": "In our tests its isomer shifts missed 16 measured ones by 0.5 mm/s on average, and its quadrupole couplings missed 83 measured ones of various elements, three of them Sb's, by 10% in the median."}, "notes": ["The parameters are for atoms at rest. Velocities are for the γ ray of 37.13 keV. The coupling is eQVzz, for the ground level's tabulated quadrupole moment Q of −543 mb (Stone, IAEA, INDC(NDS)-0833, 2021). A site's number counts its element's sites in the structure's order.", "The isomer shift is against InSb, from the density at the nucleus by a straight line that is fitted to the measured shifts of 16 sites. In our tests that line put InSb itself at +0.47 mm/s, and not at zero. How well it ranks similar crystals hasn't been tested.", "Spin–orbit coupling is left out, which can move the gradients at and beside Sb. In our tests it moved some heavy elements' by next to nothing, and Bi's in Bi₂Se₃ by over half."], "structure": {"cell": {"a": 6.975, "c": 4.018}, "sites": [["Sc", "3f", 0.416, 0, 0], ["Ru", "3g", 0.7569, 0, 0.5], ["Sb", "1a", 0, 0, 0], ["Sb", "2d", "1/3", "2/3", 0.5]], "relaxed_in": "r²SCAN", "starting_structure": "a calculated one from the Alexandria database"}, "values": {"sites": {"Sb1": {"isomer_shift_mm_per_s": 2.92, "quadrupole_coupling_mm_per_s": 3.47, "Vzz_1e21_V_per_m2": -7.93, "asymmetry": 0, "Vzz_axis": "along c"}, "Sb2": {"isomer_shift_mm_per_s": 2.6, "quadrupole_coupling_mm_per_s": 2.35, "Vzz_1e21_V_per_m2": -5.36, "asymmetry": 0, "Vzz_axis": "along c"}}, "mean_isomer_shift_mm_per_s": 2.71}, "ground_state": {"method": "r²SCAN", "program": "dft", "energy_above_hull_meV_per_atom": 68, "magnetic_order": "none"}, "notes_on_the_results": {"notes": ["By Löwdin's projections, Sb1's valence shell holds 1.44 s and 3.47 p electrons, of which the p orbital along the axis of Vzz holds 1.14 electrons, and the two across it 1.16 each on average; Sb2's valence shell holds 1.47 s and 3.85 p electrons, of which the p orbital along the axis of Vzz holds 1.33 electrons, and the two across it 1.26 each on average. These counts move charge from anions to cations, so they compare only between sites with like neighbours, and to about 0.03 electron. In our tests an imbalance of under 0.2 electron followed the gradient poorly. In a few test crystals an s electron was worth about −19 mm/s of shift, and a p electron +1."]}, "run_times": {"this_property": ["r²SCAN single point with electric field gradients (9 atoms, 2,880 k-points): 17 s on 16 vCPUs (AMD EPYC).", "r²SCAN single point with electric field gradients (9 atoms, 1,296 k-points): 26 s on 4 vCPUs (AMD EPYC).", "r²SCAN single point (9 atoms, 588 k-points): 26 s on 4 vCPUs (AMD EPYC).", "Together these used 8.0 vCPU-minutes."]}}